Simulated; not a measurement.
{"formula": "HfCoCuAl", "space_group": "P-3m1", "property": "relaxed structure and formation energy", "method": {"name": "r²SCAN", "program": "dft", "known_error": "On magnetic metals in our tests, it missed measured formation enthalpies by 0.08 eV per atom and volumes by 2% on average. Its competing phases and elements may have used any of our builds. Put on one zero, their energies agreed within 0.13 meV per atom in nine of ten, but about one magnetic run in fifty ended in another state."}, "notes": ["A learned potential took the relaxation's first steps, and DFT finished it. No distortion of lower symmetry was looked for, except any that an order of spins or orbitals brings, so the crystal may be unstable against one.", "The values with spin–orbit coupling rest on a further run, with no atom moved and the spins started along c. All the others leave it out.", "The hull is built from a list of measured and predicted phases of these elements, in the same method. Most of those were relaxed by a learned potential and then loosely by DFT, which in a few left the potential's cell as it was.", "In our tests the cohesive energies of 22 transition metals missed by 0.4 eV per atom on average, and a compound carries its elements' errors in proportion.", "The states at the Fermi level are averaged over about 0.1 eV.", "A label such as Al1 counts that element's sites, in the structure's order.", "Our list of phases has no other structure of this formula, so none was compared.", "r²SCAN puts the magnetic metals Cr, Fe and Co too low in energy beside many of their compounds, so one that has been made can seem unstable, most of all where that element is among its competing phases. In our tests, the formation energies of CoSb, Co₂P, Zr₂Co, HfCo₂, FeGe, FeSi and Cr₃Si lay about 0.1 to 0.2 eV per atom above measured ones, but those of Pt's alloys with Cr or Fe (CrPt₃, FePt, FePt₃ and Fe₃Pt) lay about as far below.", "r²SCAN can give a metal moments that are too large, or that the real one lacks, and can choose the wrong order."], "values": {"formation_energy_eV_per_atom": -0.378, "energy_above_hull_meV_per_atom": 87, "cohesive_energy_eV_per_atom": 5.02, "band_gap_eV": 0.0, "states_at_fermi_level_per_eV_per_atom": 0.48, "unenhanced_sommerfeld_coefficient_mJ_per_K2_per_mol_of_atoms": 1.13, "density_g_per_cm3": 9.28, "volume_Å3_per_atom": 14.67, "magnetic_order": "antiferromagnetic", "kind_of_order_is_decided_in_this_method": true, "net_moment_μB_per_formula_unit": 0.0, "formation_energy_with_spin_orbit_eV_per_atom": -0.38, "band_gap_with_spin_orbit_eV": 0.0, "states_at_fermi_level_with_spin_orbit_per_eV_per_atom": 0.49, "dimensions_of_bonding": 3, "is_polar": false, "nearest_neighbours_Å": {"Cu–Al": 2.47, "Co–Al": 2.5, "Hf–Co": 2.61}, "neighbours": {"Hf": "4 Co (1 at 2.61 and 3 at 2.64 Å), 4 Cu (1 at 2.77 and 3 at 2.79 Å) and 6 Al (3 at 3.03 and 3 at 3.18 Å)", "Co": "3 Al at 2.50 Å, 1 Cu at 2.57 Å, 4 Hf (1 at 2.61 and 3 at 2.64 Å) and 3 Co at 2.80 Å", "Cu": "3 Al at 2.47 Å, 1 Co at 2.57 Å, 3 Cu at 2.73 Å and 4 Hf (1 at 2.77 and 3 at 2.79 Å)", "Al1": "6 Co at 2.50 Å and 6 Hf at 3.03 Å", "Al2": "6 Cu at 2.47 Å and 6 Hf at 3.18 Å"}, "shortest_distances_of_other_pairs_Å": {"Al–Al": 3.98}, "lowest_mixture_of_other_formulas": [{"formula": "Co2HfAl", "space_group": "Fm-3m", "share_of_atoms": 0.444, "formation_energy_eV_per_atom": -0.554, "structure_is_from": "the Materials Project"}, {"formula": "Hf6Cu16Al7", "space_group": "Fm-3m", "share_of_atoms": 0.403, "formation_energy_eV_per_atom": -0.364, "structure_is_by_analogy": true}, {"formula": "Hf3CoCu2Al3", "space_group": "P-62m", "share_of_atoms": 0.125, "formation_energy_eV_per_atom": -0.483, "structure_is_by_analogy": true}, {"formula": "HfCo", "space_group": "Pm-3m", "share_of_atoms": 0.028, "formation_energy_eV_per_atom": -0.412, "structure_is_from": "the Materials Project"}], "energy_above_that_mixture_meV_per_atom": 87}, "structure": {"cell": {"a": 4.129, "c": 7.951}, "sites": [["Hf", "2d", "1/3", "2/3", 0.2349], ["Co", "2d", "1/3", "2/3", 0.9071], ["Cu", "2d", "1/3", "2/3", 0.5836], ["Al", "1a", 0, 0, 0], ["Al", "1b", 0, 0, 0.5]], "relaxed_in": "r²SCAN", "before_relaxation": {"source": "a calculated one from the Open Quantum Materials Database", "space_group": "P-3m1", "cell": {"a": 4.128, "c": 7.995}, "sites": [["Hf", "2d", "1/3", "2/3", 0.233], ["Co", "2d", "1/3", "2/3", 0.9101], ["Cu", "2d", "1/3", "2/3", 0.5845], ["Al", "1a", 0, 0, 0], ["Al", "1b", 0, 0, 0.5]]}}, "notes_on_the_results": {"notes": ["The formation energy is relative to hcp Hf, ferromagnetic fcc Co (lower in r²SCAN than its usual form), fcc Cu and fcc Al."]}, "run_times": {"relaxation_and_ground_state": ["The learned potential PET-OMat, first guess at the structure, which DFT may not use (8 atoms): 10 s on 4 vCPUs (AMD EPYC).", "r²SCAN single point, 11 runs (8 atoms): from 9 s (375 k-points, light settings) to 42 s (576 k-points, spin-polarised, light settings) on 4 vCPUs (AMD EPYC), summing to 4.6 min.", "r²SCAN single point, 15 runs (spin-polarised): from 14 s (16 atoms, 225 k-points, light settings) to 2.1 min (32 atoms, 288 k-points) on 16 vCPUs (AMD EPYC), summing to 11 min.", "r²SCAN relaxation, 8 runs: from 12 s (8 atoms, 972 k-points, 5 steps) to 2.6 min (32 atoms, 288 k-points, spin-polarised, 4 steps) on 16 vCPUs (AMD EPYC), summing to 6.5 min.", "r²SCAN single point with band energies (32 atoms, 288 k-points, bands at 140 k-points, spin-polarised): 3.4 min on 16 vCPUs (AMD EPYC).", "r²SCAN single point with density of states (32 atoms, 48 k-points, 384-point k-mesh for the density of states, spin-polarised): 76 s on 16 vCPUs (AMD EPYC).", "r²SCAN+SOC single point with density of states (32 atoms, 48 k-points, 384-point k-mesh for the density of states): 6.0 min on 16 vCPUs (AMD EPYC).", "Together these used 7.7 vCPU-hours."]}}